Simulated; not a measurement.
{"formula": "SrPdP2O7", "space_group": "Imma", "property": "refractive index and optical absorption", "method": {"name": "r²SCAN by independent particles, moved to HSE06's gap, without excitons, local fields, phonons or spin–orbit coupling", "program": "dft", "known_error": "In our tests on 54 crystals with direct gaps over 1.2 eV, it missed the refractive index measured below the gap by 3% on average, while Abbe numbers were about a quarter too high, and absorption near the edge was often only half the measured."}, "notes": ["If this gap lies between the filled and the empty d levels of Pd, excitations within that shell can absorb light far below it.", "The onsets share the error of HSE06's gap. We have no test on such crystals, and in our tests on nine compounds of Pd, Pt or Ir without moments, none an oxide, fluoride or chloride, HSE06 missed the measured gap by 0.3 eV on average, either way.", "Coordinates of k are in the reciprocal axes of the conventional cell."], "caution": "Some of these results are doubtful; see the notes after them.", "values": {"refractive_index_at_long_wavelengths": 1.76, "electronic_permittivity": 3.11, "refractive_index_at_589_nm": 1.8, "refractive_index_at_589_nm_by_polarisation": {"along a": 1.74, "along b": 1.8, "along c": 1.84}, "birefringence_at_long_wavelengths": 0.084, "birefringence_at_589_nm": 0.096, "abbe_number": null, "onset_of_direct_absorption_at_1_per_μm_eV": 4.71, "onset_above_band_gap_eV": 2.17, "onset_of_direct_absorption_at_10_per_μm_eV": 5.29, "direct_absorption_at_589_nm_per_μm": 0, "efficiency_of_an_ideal_solar_cell_0.5_μm_thick_by_direct_absorption_percent": 0.5}, "structure": {"cell": {"a": 5.973, "b": 13.434, "c": 7.449}, "sites": [["Sr", "4a", 0, 0, 0], ["Pd", "4c", 0.25, 0.25, 0.25], ["P", "8h", 0, 0.1437, 0.553], ["O", "4e", 0, 0.25, 0.6533], ["O", "8h", 0, 0.0629, 0.6891], ["O", "16j", 0.2147, 0.1416, 0.4372]], "relaxed_in": "r²SCAN", "starting_structure": "a calculated one from the Alexandria database"}, "ground_state": {"method": "r²SCAN", "program": "dft", "energy_above_hull_meV_per_atom": 0, "magnetic_order": "none"}, "notes_on_the_results": {"notes": ["Every transition is moved up by 1.61 eV, which makes the least direct gap 2.55 eV, as in HSE06. That is also its band gap, to within 0.02 eV.", "The transition across r²SCAN's least direct gap, at the zone-boundary point k = (0, 0.5, 0.5), is forbidden or nearly so: its Kane energy 2|p|²/m is under 0.01 eV. The first transition at that point whose mean Kane energy is 1 eV or more lies 2.87 eV higher.", "Direct absorption that is under 1 per μm, but can still matter in a thick piece, begins at the least direct gap of 2.55 eV.", "Some polarisation reaches 1 per μm at 4.29 eV, and each has done so by 5.02 eV. But they don't all reach it at once until 5.18 eV. By axis, it is first reached at 5.01 eV along a, 4.29 eV along b and 4.71 eV along c.", "Up to 10 eV, the mean ε₂, smoothed by 0.1 eV, has peaks of 4.5 at 5.7 eV, 2.8 at 6.3 eV, 1.5 at 7.4 eV and 1.3 at 8.6 eV.", "The mean index rises by 0.0249 from 656 to 486 nm, for an Abbe number of 31.9, which doesn't count, since the crystal absorbs at or near those wavelengths.", "Sunlight (AM1.5G) offers 5.7 mA/cm² above the band gap of 2.54 eV, of which a film 500 nm thick on a mirror, with no reflection at its front, absorbs 0.3. With only the radiative loss of a perfect absorber with that gap, a film's efficiency would be 0.5%. That is as uncertain as the absorption near the edge.", "The shift exceeds the gap that it corrects, so the strength of the absorption near the edge is uncertain.", "The remaining notes are on the crystal's structure and ground state.", "In our tests on compounds of Rh, Ir, Pd, Pt or Au with oxygen or a halogen, so narrow a gap in r²SCAN was typically 45 to 65% narrower than HSE06's, which may itself be too wide."]}, "run_times": {"this_property": ["HSE06 single point with band energies (22 atoms, 48 k-points, bands at 2 k-points): 38 s on 16 vCPUs (AMD EPYC).", "r²SCAN single point with independent-particle optics, 2 runs (22 atoms, 120 k-points): 37 s (1 k-point for the optics, 49 empty bands) and 18 min (85 empty bands, k·p interpolation between the k-points) on 4 vCPUs (AMD EPYC).", "Together these used 85 vCPU-minutes."]}}